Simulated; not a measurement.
{"formula": "SrZrTeO6", "space_group": "P312", "property": "relaxed structure and formation energy", "method": {"name": "r²SCAN", "program": "dft", "known_error": "On oxides and halides in our tests, it missed measured formation enthalpies by 0.07 eV per atom and volumes by 1% on average. Its competing phases and elements may have used any of our builds. Put on one zero, their energies agreed within 0.13 meV per atom in nine of ten, but about one magnetic run in fifty ended in another state."}, "notes": ["A learned potential took the relaxation's first steps, and DFT finished it. No distortion of lower symmetry was looked for, except any that an order of spins or orbitals brings, so the crystal may be unstable against one.", "The values with spin–orbit coupling rest on a further run, with no atom moved. All the others leave it out.", "The hull is built from a list of measured and predicted phases of these elements, in the same method. Most of those were relaxed by a learned potential and then loosely by DFT, which in a few left the potential's cell as it was.", "In our tests the cohesive energies of 22 transition metals missed by 0.4 eV per atom on average, and a compound carries its elements' errors in proportion.", "Our list of phases has no other structure of this formula, so none was compared.", "The gap in r²SCAN is typically 20 to 30% too narrow, by our tests."], "structure": {"cell": {"a": 5.414, "c": 5.272}, "sites": [["Sr", "1a", 0, 0, 0], ["Zr", "1d", "1/3", "2/3", 0.5], ["Te", "1f", "2/3", "1/3", 0.5], ["O", "6l", 0.3885, 0.0238, 0.7062]], "relaxed_in": "r²SCAN", "before_relaxation": {"source": "a calculated one, made by putting other elements into a structure from the Materials Project or the Crystallography Open Database and relaxing it with the learned potential PET-OMat", "space_group": "P312", "cell": {"a": 5.458, "c": 5.347}, "sites": [["Sr", "1a", 0, 0, 0], ["Zr", "1d", "1/3", "2/3", 0.5], ["Te", "1f", "2/3", "1/3", 0.5], ["O", "6l", 0.3876, 0.0216, 0.7061]]}}, "values": {"formation_energy_eV_per_atom": -2.531, "energy_above_hull_meV_per_atom": 25, "cohesive_energy_eV_per_atom": 5.51, "band_gap_eV": 3.43, "gap_is_direct": false, "least_direct_gap_eV": 3.5, "density_g_per_cm3": 4.99, "volume_Å3_per_atom": 14.87, "magnetic_order": "none", "formation_energy_with_spin_orbit_eV_per_atom": -2.523, "band_gap_with_spin_orbit_eV": 3.43, "least_direct_gap_with_spin_orbit_eV": 3.51, "dimensions_of_bonding": 3, "is_polar": false, "nearest_neighbours_Å": {"Te–O": 1.93, "Zr–O": 2.11, "Sr–O": 2.56}, "neighbours": {"Sr": "6 O at 2.56 Å [SrO₆ octahedron, angles 87 to 96°]", "Zr": "6 O at 2.11 Å [ZrO₆ octahedron, angles 75 to 96°]", "Te": "6 O at 1.93 Å [TeO₆ octahedron, angles 83 to 95°]", "O": "1 Te at 1.93 Å, 1 Zr at 2.11 Å (Te–O–Zr 101°) and 1 Sr at 2.56 Å"}, "lowest_mixture_of_other_formulas": [{"formula": "SrTeO4", "space_group": "Pbcn", "share_of_atoms": 0.667, "formation_energy_eV_per_atom": -1.962, "structure_is_from": "the Materials Project"}, {"formula": "ZrO2", "space_group": "P2_1/c", "share_of_atoms": 0.333, "formation_energy_eV_per_atom": -3.742, "structure_is_from": "the Materials Project"}], "energy_above_that_mixture_meV_per_atom": 25}, "notes_on_the_results": {"notes": ["Through its 6 O, Sr shares corners with 6 Zr and 6 Te. Through its 6 O, Zr shares edges with 3 Te, and corners with 6 Sr. Through its 6 O, Te shares edges with 3 Zr, and corners with 6 Sr.", "The formation energy is relative to fcc Sr (ferromagnetic in r²SCAN, unlike the real metal; the moments lower that metal by about 8 meV per Sr atom), ω-Zr (lower in r²SCAN than its usual form), trigonal Te and O₂ molecules.", "No moments survive from a start with parallel spins.", "The band gap is indirect, from M to Γ. The least direct gap lies at Γ."]}, "run_times": {"relaxation_and_ground_state": ["The learned potential PET-MAD, first guess at the structure, which DFT may not use (9 atoms): 10 s on 4 vCPUs (Intel Xeon).", "r²SCAN single point, 3 runs (9 atoms): from 5 s (81 k-points, spin-polarised) to 6 s (4×4×4 k-mesh) on 4 vCPUs, summing to 17 s.", "r²SCAN relaxation (9 atoms, 81 k-points, 4 steps): 9 s on 4 vCPUs (Intel Xeon 6975P-C).", "r²SCAN single point with band energies, 2 runs (9 atoms, 81 k-points): 7 s (bands at 9 k-points) and 17 s (bands at 66 k-points) on 4 vCPUs (Intel Xeon).", "r²SCAN+SOC single point with band energies (9 atoms, 4×4×4 k-mesh, bands at 10 k-points): 16 s on 4 vCPUs (Intel Xeon 6975P-C).", "Together these used 5.1 vCPU-minutes."]}}